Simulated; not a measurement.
{"formula": "ZrMoSb4", "space_group": "Cm", "property": "electric field gradients and quadrupole couplings", "method": {"name": "r²SCAN", "program": "dft", "known_error": "In our tests on 74 crystals, 83 quadrupole couplings of various elements lay typically 10% from the measured ones, and within 25% four times in five, though small ones can be far off."}, "notes": ["The gradients are for atoms at rest. Vzz is the tensor's principal value of largest size. A coupling is the size of eQVzz/h, for the isotope's tabulated quadrupole moment Q (Stone, IAEA, INDC(NDS)-0833, 2021). A site's number counts its element's sites in the structure's order.", "Spin–orbit coupling is left out, which can move the gradients at and beside Sb. In our tests it moved some heavy elements' by next to nothing, and Bi's in Bi₂Se₃ by over half."], "caution": "Some of these results are doubtful; see the notes after them.", "values": {"sites": {"Zr": {"Vzz_1e21_V_per_m2": -3.66, "asymmetry": 0.54, "isotope": "91Zr", "quadrupole_coupling_size_MHz": 15.6, "highest_NQR_line_MHz": 4.44}, "Mo": {"Vzz_1e21_V_per_m2": -8.11, "asymmetry": 0.6, "isotope": "95Mo", "quadrupole_coupling_size_MHz": 4.32, "highest_NQR_line_MHz": 1.22}, "Sb1": {"Vzz_1e21_V_per_m2": 21.8, "asymmetry": 0.67, "Vzz_axis": "at 19° to its shortest bond (to Sb)", "isotope": "121Sb", "quadrupole_coupling_size_MHz": 287, "highest_NQR_line_MHz": 80.1}, "Sb2": {"Vzz_1e21_V_per_m2": -16.3, "asymmetry": 0.17, "Vzz_axis": "at 88° to its shortest bond (to Mo)", "isotope": "121Sb", "quadrupole_coupling_size_MHz": 215, "highest_NQR_line_MHz": 64.0}, "Sb3": {"Vzz_1e21_V_per_m2": -13.5, "asymmetry": 0.37, "Vzz_axis": "towards a neighbouring Zr", "isotope": "121Sb", "quadrupole_coupling_size_MHz": 177, "highest_NQR_line_MHz": 51.8}, "Sb4": {"Vzz_1e21_V_per_m2": -27.4, "asymmetry": 0.24, "Vzz_axis": "at 48° to its shortest bond (to Mo)", "isotope": "121Sb", "quadrupole_coupling_size_MHz": 360, "highest_NQR_line_MHz": 107}}}, "structure": {"cell": {"a": 10.334, "b": 3.666, "c": 8.505, "beta": 119.39}, "sites": [["Zr", "2a", 0, 0, 0], ["Mo", "2a", 0.3046, 0, 0.3849], ["Sb", "2a", 0.2918, 0, 0.7124], ["Sb", "2a", 0.5614, 0, 0.309], ["Sb", "2a", 0.7586, 0, 0.1026], ["Sb", "2a", 0.9943, 0, 0.6437]], "relaxed_in": "r²SCAN", "starting_structure": "a calculated one, made by putting other elements into a structure from the Materials Project or the Crystallography Open Database and relaxing it with the learned potential PET-OMat"}, "ground_state": {"method": "r²SCAN", "program": "dft", "energy_above_hull_meV_per_atom": 18, "magnetic_order": "none"}, "notes_on_the_results": {"notes": ["By Löwdin's projections, Sb1's p orbital along the axis of Vzz holds 0.96 electrons, and the two across it 1.20 each on average; Sb2's p orbital along the axis of Vzz holds 1.22 electrons, and the two across it 1.07 each on average; Sb4's p orbital along the axis of Vzz holds 1.28 electrons, and the two across it 1.00 each on average. These counts move charge from anions to cations, so they compare only between sites with like neighbours, and to about 0.03 electron. In our tests such counts followed large changes of a gradient, but not always those of about 10%.", "At Zr and Mo, a coarser mesh of k-points may change the gradient by up to a quarter, or by 0.04 × 10²¹ V/m² where it is small.", "The remaining notes are on the crystal's structure and ground state.", "The ground state's bands, in r²SCAN, touch or overlap only slightly, and that functional can close a real gap."]}, "run_times": {"this_property": ["r²SCAN single point with electric field gradients, 2 runs (6 atoms): 31 s (1,470 k-points) and 41 s (2,916 k-points) on 16 vCPUs (AMD EPYC).", "r²SCAN single point (6 atoms, 675 k-points): 55 s on 4 vCPUs (AMD EPYC).", "Together these used 23 vCPU-minutes."]}}